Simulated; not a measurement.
{"formula": "CaPbLa2O6", "space_group": "R3", "property": "spin–orbit splittings at the band edges", "method": {"name": "r²SCAN with spin–orbit coupling", "program": "dft", "known_error": "In our tests on 11 semiconductors with no atom heavier than tellurium, r²SCAN's split-off energies were typically 5% under the measured ones (in Carrier and Wei, arXiv:cond-mat/0403409), while its gaps are usually too narrow, and its spin splittings have had only one test against measurement (Sakano et al., arXiv:1205.3005)."}, "notes": ["The bands, and so the gap, were made self-consistent with spin–orbit coupling, with no atom moved.", "Coordinates of k are in the reciprocal axes of the conventional cell.", "The remaining notes are on the crystal's structure and ground state.", "The gap in r²SCAN is typically 20 to 30% too narrow, by our tests."], "structure": {"cell": {"a": 5.99, "c": 14.969}, "sites": [["Ca", "3a", 0, 0, 0], ["Pb", "3a", 0, 0, 0.4961], ["La", "3a", 0, 0, 0.2722], ["La", "3a", 0, 0, 0.7702], ["O", "9b", 0.0598, 0.3449, 0.5638], ["O", "9b", 0.0675, 0.6957, 0.0663]], "relaxed_in": "r²SCAN", "starting_structure": "a calculated one from the Alexandria database"}, "values": {"r²SCAN_gap_without_the_coupling_eV": 2.84, "r²SCAN_gap_with_the_coupling_eV": 2.85, "valence_top_at": "zone-boundary point k = (0.5, 0, 0.5)", "conduction_bottom_at": "Γ", "valence_spin_splitting_meV": 0, "valence_spin_splitting_coefficient_α_eV_Å": 0.06, "conduction_spin_splitting_meV": 0, "conduction_spin_splitting_coefficient_α_eV_Å": "under 0.05"}, "ground_state": {"method": "r²SCAN", "program": "dft", "energy_above_hull_meV_per_atom": 41, "magnetic_order": "none"}, "notes_on_the_results": {"notes": ["Without the coupling, neither edge is a threefold level that lies clear of the other bands, so no split-off energy is given.", "Spins at the valence edge: the band's two branches lie within 1 meV of each other. Near the zone-boundary point k = (0.5, 0, 0.5) they part by 2αk, with a linear coefficient α of 0.06 eV Å roughly along [3 1 0], under 0.05 roughly along [1 2 −1], and next to nothing at right angles to both. The spins mix Rashba's pattern with a radial one. Their component along any one axis makes up at most 77% of their squared length, with each direction of k weighted by its splitting squared. The points that are equivalent to it, or nearly, have other axes, and over them all the share is 66%. Rashba's pattern makes up 40% of the spins' squared length, with the same weights.", "Spins at the conduction edge: the band's two branches lie within 1 meV of each other. Near Γ they have no splitting that is linear in k, or one with a coefficient under 0.05 eV Å. The fit gives about 0.010, which is too small to be resolved here."]}, "run_times": {"this_property": ["r²SCAN+SOC single point with band energies (10 atoms, 4×4×4 k-mesh, with a search for the band edges over many further k-points): 20 s on 16 vCPUs (Intel Xeon)."]}}